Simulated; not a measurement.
{"formula": "SmCo3B2", "space_group": "P6/mmm", "property": "magnetic ordering temperature, exchange couplings and magnons", "method": {"name": "r²SCAN linear response, with a classical Monte Carlo", "program": "Our DFT code and UppASD 6.0.2"}, "notes": ["The spins are turned slightly, with all the electrons free to relax, and the energy is mapped on E = −Σ J e·e over pairs of unit vectors, so a positive J favours parallel spins.", "The model leaves out anisotropy, which can hold a collinear order against a small gain.", "The Curie–Weiss temperature is much rougher than an ordering temperature, and can have the wrong sign where couplings compete.", "A coupling's neighbours are the number of such pairs that an atom of its first site has, on average.", "The remaining notes are on the crystal's structure and ground state.", "Sm is calculated as trivalent, with its 4f electrons held in the core, so their moment and levels are left out. Its PAW file is pslibrary's, regenerated with an added f projector that was set by agreement with VASP.", "r²SCAN puts the magnetic metals Cr, Fe and Co too low in energy beside many of their compounds, so one that has been made can seem unstable, most of all where that element is among its competing phases.", "r²SCAN can give a metal moments that are too large, or that the real one lacks, and can choose the wrong order."], "caution": "Some of these results are doubtful; see the notes after them.", "values": {"neel_temperature_without_4f_moments_K": null, "mean_field_temperature_without_4f_moments_K": null, "curie_weiss_temperature_without_4f_moments_K": -18, "model_keeps_the_order": false, "magnon_bandwidth_meV": null, "mean_spins_with_what_they_induce_μB": {"Co": 0.46}, "chief_couplings": [{"pair": "Co–Co", "distance_Å": 2.54, "neighbours": 4, "spins": "67% opposed", "J_meV": -7.7}, {"pair": "Co–Co", "distance_Å": 2.94, "neighbours": 2, "spins": "parallel", "J_meV": 24.5}, {"pair": "Co–Co", "distance_Å": 3.89, "neighbours": 8, "spins": "67% opposed", "J_meV": -1.9}, {"pair": "Co–Co", "distance_Å": 5.09, "neighbours": 4, "spins": "67% opposed", "J_meV": -2.3}, {"pair": "Co–Co", "distance_Å": 5.09, "neighbours": 2, "spins": "67% opposed", "J_meV": -0.2}, {"pair": "Co–Co", "distance_Å": 5.3, "neighbours": 8, "spins": "33% opposed", "J_meV": -0.7}, {"pair": "Co–Co", "distance_Å": 5.88, "neighbours": 2, "spins": "parallel", "J_meV": 7.0}, {"pair": "Co–Co", "distance_Å": 5.88, "neighbours": 12, "spins": "67% opposed", "J_meV": -0.7}]}, "structure": {"cell": {"a": 5.088, "c": 2.943}, "sites": [["Sm", "1a", 0, 0, 0], ["Co", "3g", 0.5, 0, 0.5], ["B", "2c", "1/3", "2/3", 0]], "relaxed_in": "r²SCAN", "starting_structure": "a measured one from the Crystallography Open Database"}, "ground_state": {"method": "r²SCAN", "program": "our DFT code", "energy_above_hull_meV_per_atom": 55, "magnetic_order_without_4f_moments": "antiferromagnetic", "kind_of_order_is_decided_in_this_method": null}, "notes_on_the_results": {"notes": ["The state that began with all its spins parallel has moments of quite other sizes, and lies 20 meV per spin above this order in r²SCAN, which is far less than in the model. So its spins don't follow the model, and none of these values can be relied on.", "In this calculation it is a metal. The 4f spins of Sm are left out, since those electrons are held in the core. So these results are for the other spins alone. In the real crystal the 4f spins couple to those, which can change the order, its temperature and its magnons, most where the other spins' own couplings are weak.", "All of one atom's couplings add up to: Co +80.7 meV. In such a sum each counts as positive where it favours this order. The model fades them out between 12 and 24 Å, and each sum is of the faded ones, though the chief couplings are given whole. Pairs that the crystal's symmetry relates have different couplings in this order, which no Heisenberg model on a rigid lattice would give. The couplings are therefore averaged, and then add up to: Co +82.4 meV. In the model, parallel spins lie 44 meV per spin above this order, with the structure held.", "Cooled in UppASD, the model ends in a spiral or canted state, 2.1 meV per spin below this order. That gain is 4.7% of the cooled state's energy. In that state the Co–Co pairs at 2.54 Å that are parallel in this order have a mean cosine of −0.50, and the Co–Co pairs at 5.88 Å that are parallel in this order have a mean cosine of +0.11. That is for the averaged couplings. With those that were calculated, a small turn lowers this order's energy markedly, so a canted state or another order may lie lower.", "In a classical Monte Carlo (UppASD) the cooled state orders at 171 K, against 335 K in mean field. Since that state isn't the collinear order that was calculated, neither of its temperatures is given as a value. Couplings from small turns may not hold so far from the calculated order, so they suggest only that turning some spins would lower it. Moments this small change their size as they turn, which the model leaves out, so the temperatures may be wrong by a factor of two or more.", "The response is on a k-mesh of 648 points, with a smearing of 0.1 eV.", "A metal's distant couplings converge slowly. In our test on 142 metals of up to 16 atoms, by the force theorem, a k-mesh 1.5 times as fine, with the couplings faded out by 36 Å, changed the mean-field temperature by a median 1%. It changed those stiffnesses and magnon speeds that we would give as values by a median 3%, and one in ten by over 14%, and it reversed the order's stability against small turns in 9 of the metals.", "The remaining notes are on the crystal's structure and ground state.", "Whether the kind of order is decided isn't given, since it didn't pass our checks."]}, "run_times": {"this_property": ["Our DFT code, r²SCAN single point (12 atoms, 112 k-points, spin-polarised, light settings): 15 s on 4 vCPUs (AMD EPYC).", "Our DFT code, r²SCAN single point with exchange couplings (12 atoms, 648 k-points, spin-polarised): 12 min on 16 vCPUs (Intel Xeon).", "UppASD, classical Heisenberg Monte Carlo temperature scan with the model's ground state (6 spins and 7,908 couplings per cell, supercells of some thousands of spins): 12 min on 4 vCPUs (AMD EPYC).", "Together these used 4.0 vCPU-hours."]}}